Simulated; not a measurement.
{"material": "amorphous Al₄₂Zr₂₆Si₂₅Ti₇ oxide", "family": "optical oxide films and glasses", "design": {"base": "Al", "second": "Si", "second_percent": 25, "third": "Ti", "third_percent": 7, "fourth": "Zr", "fourth_percent": 26}, "nominal_atomic_percent": {"Al": 15.05, "O": 64.16, "Si": 8.96, "Ti": 2.51, "Zr": 9.32}, "method": "One cell of this glass, which learned potentials quenched from the melt and DFT then relaxed. One cell's values scatter about the glass's. Springs kept the hot anions from pairing. So fast a quench leaves more disorder than a real glass has, and the composition may really crystallise or unmix. VASP then calculated the cells in r²SCAN+rVV10 at one k-point, without spin. A cell counts as relaxed if no force is over 0.15 eV/Å. A learned potential proposes how the ions follow a strain or a field, and directions in which it slides are pinned. That can leave one cell's modulus a fifth too high. The moduli are Voigt's averages, an upper bound. Neighbours are counted within 1.32 times the cation's usual distance to its three nearest anions, and their means are over the cations. The mean bond length averages each kind of bond's median. The formation energy is from the elements' crystals and molecules, whose runs had their own cutoff and k-meshes, with no correction. The electrons' responses are plain r²SCAN's. The spectrum is of independent electrons on a finer mesh, with the empty bands raised by HSE06's shift. Tauc's line is fitted where α is 30,000 to 200,000 per cm, and no gap is given where it ends well below the cells' lowest transitions. The index is at 633 nm, from ε∞ in a finite field, with that spectrum's dispersion.", "check_against_measurements": {"summary": "Against measurements on dense films and bulk glasses of oxides and oxynitrides, this method's mean error, and its root-mean-square error in a change, were: density 1% low and 5% (45 cases); Young's modulus 18% low and 21% (29 cases); index 1% high and 3% (34 cases); dielectric constant κ 3% low and 37% (76 cases); Tauc gap 13% low and 23% (31 cases, and 1 with no value). Over amorphous materials of all sorts, they were 1% high and 2% for 50 bond lengths, and 1% high and 13% for 53 coordination numbers. No formation energy or thermal conductivity was compared.", "properties": {"density": {"bar": "met", "least_change_taken_as_resolved": "12%"}, "Young's modulus": {"bar": "missed, with an error in a change of 21% (23% among films), against a bar of 11% and 64% for predicting no change", "least_change_taken_as_resolved": "26%"}, "refractive index": {"bar": "missed, with an error in a change of 4.1% among films, against a bar of 3.5% and 19% for predicting no change", "least_change_taken_as_resolved": "7%"}, "dielectric constant κ": {"bar": "missed, with an error in a change of 37% (45% among films), against a bar of 15% and 90% for predicting no change", "least_change_taken_as_resolved": "57%"}, "Tauc gap": {"bar": "missed, with an error in a change of 23%, against a bar of 9% and 39% for predicting no change", "least_change_taken_as_resolved": "26%"}, "mean bond length": {"bar": "missed, with an error in a change of 2.7% among films, against a bar of 2% and 22% for predicting no change", "least_change_taken_as_resolved": "4%"}, "mean coordination number": {"bar": "missed, with an error in a change of 13% (15% among films), against a bar of 10% and 69% for predicting no change", "least_change_taken_as_resolved": "17%"}}}, "atoms_in_the_cell": {"Al": 14, "O": 63, "Si": 9, "Ti": 3, "Zr": 9}, "density_g_per_cm3": 3.455, "youngs_modulus_gpa": 102.689, "mean_coordination": 4.771, "mean_bond_length_angstrom": 1.88, "formation_energy_ev_per_atom": -3.237, "bulk_modulus_gpa": 74.291, "shear_modulus_gpa": 40.441, "failures": [], "structure_from_the_learned_potential": {"cubic_cell_side_angstrom": 10.801, "positions_angstrom": {"Al": [[7.656, 9.02, 2.839], [9.251, 7.437, 1.52], [2.597, 1.845, 6.36], [1.45, 7.645, 0.819], [4.909, 9.394, 9.479], [2.862, 6.667, 5.015], [0.079, 5.207, 2.386], [6.311, 7.189, 0.381], [3.747, 4.348, 6.696], [1.779, 3.979, 4.155], [5.67, 6.802, 3.347], [2.151, 10.574, 0.182], [2.482, 6.155, 9.144], [10.434, 8.434, 4.419]], "O": [[4.875, 1.675, 0.596], [2.801, 7.794, 8.512], [2.352, 0.623, 1.672], [6.691, 5.199, 8.208], [2.79, 0.164, 6.714], [9.171, 7.332, 5.149], [9.373, 1.451, 9.559], [9.447, 7.993, 10.668], [7.493, 1.446, 0.87], [9.583, 1.529, 4.179], [1.212, 9.082, 10.668], [9.393, 8.657, 2.931], [3.489, 9.526, 4.17], [5.494, 0.472, 5.73], [0.162, 6.86, 1.626], [0.912, 9.945, 3.408], [2.431, 3.176, 10.257], [1.246, 2.385, 5.343], [7.459, 7.98, 1.472], [3.995, 6.484, 3.704], [2.535, 6.405, 0.134], [1.46, 7.739, 4.435], [6.918, 7.029, 6.444], [8.011, 3.544, 2.07], [7.29, 5.838, 10.751], [3.281, 10.091, 9.72], [9.118, 1.254, 6.864], [3.879, 7.615, 6.112], [9.069, 5.838, 2.561], [8.866, 3.917, 6.985], [10.055, 1.349, 1.741], [0.312, 7.798, 8.617], [5.186, 5.167, 6.116], [2.497, 4.986, 5.508], [8.846, 8.986, 8.238], [4.081, 4.323, 1.62], [6.499, 1.679, 9.245], [5.162, 6.851, 1.652], [6.723, 8.077, 4.085], [1.262, 4.982, 8.739], [6.548, 2.816, 6.532], [0.267, 10.53, 8.167], [4.061, 2.673, 5.621], [10.547, 9.587, 5.739], [2.833, 3.085, 7.641], [1.034, 0.918, 10.321], [8.444, 3.839, 9.637], [5.989, 10.255, 10.519], [2.129, 2.686, 2.964], [8.391, 4.014, 4.576], [3.816, 5.463, 8.186], [8.95, 6.338, 8.711], [6.684, 5.436, 3.73], [7.123, 10.594, 2.991], [0.556, 2.45, 8.306], [5.164, 9.128, 7.736], [2.543, 8.247, 2.046], [1.895, 5.308, 2.822], [7.875, 9.564, 5.846], [10.623, 4.032, 1.088], [5.408, 7.667, 9.743], [6.236, 2.309, 3.986], [0.027, 4.241, 4.032]], "Si": [[8.032, 4.748, 3.148], [7.848, 5.344, 9.348], [7.745, 8.014, 5.462], [9.537, 7.801, 9.099], [6.216, 1.035, 10.72], [0.083, 1.066, 9.073], [1.738, 3.465, 8.835], [5.59, 2.038, 5.433], [2.199, 8.94, 3.46]], "Ti": [[9.348, 10.144, 6.874], [3.429, 5.912, 1.861], [1.564, 9.083, 8.784]], "Zr": [[0.705, 1.152, 3.025], [4.22, 9.809, 6.05], [5.136, 6.96, 7.662], [7.804, 1.548, 2.989], [3.232, 2.545, 1.142], [9.966, 2.96, 5.518], [7.98, 2.38, 8.151], [7.151, 4.873, 6.113], [9.273, 2.797, 0.503]]}}, "structure_relaxed_by_dft": {"cubic_cell_side_angstrom": 10.776, "positions_angstrom": {"Al": [[7.611, 9.033, 2.811], [9.233, 7.433, 1.538], [2.581, 1.822, 6.35], [1.429, 7.642, 0.816], [4.891, 9.376, 9.447], [2.848, 6.653, 5.003], [0.082, 5.206, 2.39], [6.292, 7.191, 0.373], [3.736, 4.328, 6.678], [1.772, 3.975, 4.152], [5.651, 6.807, 3.337], [2.139, 10.561, 0.187], [2.474, 6.14, 9.13], [10.427, 8.455, 4.379]], "O": [[4.899, 1.634, 0.657], [2.853, 7.776, 8.503], [2.345, 0.61, 1.694], [6.66, 5.209, 8.179], [2.773, 0.137, 6.708], [9.174, 7.329, 5.122], [9.322, 1.428, 9.519], [9.489, 7.93, 10.651], [7.507, 1.431, 0.845], [9.552, 1.495, 4.192], [1.228, 9.06, 10.611], [9.348, 8.684, 2.923], [3.487, 9.543, 4.137], [5.486, 0.474, 5.698], [0.177, 6.883, 1.701], [0.884, 9.91, 3.404], [2.475, 3.105, 10.247], [1.226, 2.367, 5.332], [7.449, 7.976, 1.451], [3.982, 6.485, 3.695], [2.511, 6.395, 0.139], [1.469, 7.729, 4.414], [6.906, 7.025, 6.417], [7.983, 3.537, 2.046], [7.262, 5.834, 10.721], [3.269, 10.101, 9.683], [9.093, 1.245, 6.846], [3.86, 7.606, 6.094], [9.039, 5.834, 2.55], [8.813, 3.896, 6.973], [10.01, 1.377, 1.774], [0.357, 7.758, 8.581], [5.158, 5.161, 6.089], [2.482, 4.977, 5.502], [8.84, 8.94, 8.226], [4.101, 4.333, 1.617], [6.437, 1.646, 9.214], [5.139, 6.872, 1.646], [6.707, 8.074, 4.07], [1.266, 4.946, 8.768], [6.505, 2.813, 6.511], [0.273, 10.491, 8.165], [4.03, 2.664, 5.589], [10.56, 9.56, 5.742], [2.83, 3.064, 7.624], [0.974, 0.908, 10.353], [8.383, 3.808, 9.607], [5.984, 10.195, 10.509], [2.138, 2.677, 2.98], [8.368, 4.007, 4.554], [3.799, 5.44, 8.167], [8.95, 6.298, 8.685], [6.657, 5.436, 3.708], [7.032, 10.591, 2.963], [0.566, 2.424, 8.314], [5.166, 9.116, 7.711], [2.546, 8.252, 2.019], [1.898, 5.293, 2.825], [7.874, 9.552, 5.832], [10.594, 4.054, 1.067], [5.378, 7.646, 9.713], [6.218, 2.327, 3.951], [0.02, 4.211, 4.001]], "Si": [[8.0, 4.741, 3.126], [7.821, 5.327, 9.321], [7.742, 8.002, 5.437], [9.554, 7.757, 9.075], [6.216, 1.004, 10.702], [0.065, 1.047, 9.071], [1.758, 3.429, 8.843], [5.566, 2.042, 5.392], [2.2, 8.933, 3.439]], "Ti": [[9.347, 10.11, 6.866], [3.425, 5.913, 1.858], [1.608, 9.064, 8.735]], "Zr": [[0.701, 1.159, 3.051], [4.221, 9.782, 6.022], [5.114, 6.945, 7.647], [7.8, 1.541, 2.959], [3.268, 2.531, 1.187], [9.922, 2.946, 5.51], [7.922, 2.354, 8.121], [7.123, 4.876, 6.092], [9.261, 2.79, 0.485]]}}, "run_times": ["melt and quench on the learned potential PET-MAD-S 1.6 (with VASP's single points, to correct its pressure), 6 runs (98 to 103 atoms): 6,361 to 7,024 s each on 4 vCPUs (AMD EPYC).", "r²SCAN+rVV10 relaxation in VASP, 6 runs (98 to 103 atoms): 267 to 3,038 s each on 16 vCPUs (AMD EPYC).", "r²SCAN response to a field in VASP, 4 runs (98 to 103 atoms): 828 to 1,948 s each on 16 vCPUs (AMD EPYC, Intel Xeon).", "r²SCAN+rVV10 force constants in VASP, 4 runs (98 to 103 atoms): 411 to 2,367 s each on 16 vCPUs (AMD EPYC).", "r²SCAN+rVV10 elastic constants in VASP, 6 runs (98 to 103 atoms): 766 to 1,443 s each on 16 vCPUs (AMD EPYC).", "HSE06 levels in VASP, 4 runs (98 to 103 atoms): 190 to 411 s each on 16 vCPUs (AMD EPYC).", "r²SCAN optical spectrum in VASP, 4 runs (98 to 103 atoms): 601 to 1,019 s each on 16 vCPUs (AMD EPYC)."]}